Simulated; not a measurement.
{"formula": "Hf2CoRu5B2", "space_group": "P4/mbm", "property": "a calculation that gave no result", "of": {"calculation": "magnetocrystalline anisotropy", "settings": {"functional": "r2SCAN", "self-consistent": false}}, "method": {"name": "magnetocrystalline anisotropy, for the crystal as relaxed in r²SCAN", "program": "dft"}, "notes": ["The remaining notes are on the crystal's structure and ground state.", "r²SCAN can give a metal moments that are too large, or that the real one lacks, and can choose the wrong order."], "structure": {"cell": {"a": 9.243, "c": 3.051}, "sites": [["Hf", "4g", 0.1756, 0.6756, 0], ["Co", "2a", 0, 0, 0], ["Ru", "2c", 0, 0.5, 0.5], ["Ru", "8j", 0.0713, 0.2133, 0.5], ["B", "4g", 0.3753, 0.8753, 0]], "relaxed_in": "r²SCAN", "starting_structure": "a calculated one from the Alexandria database"}, "ground_state": {"method": "r²SCAN", "program": "dft", "energy_above_hull_meV_per_atom": 0, "magnetic_order": "ferromagnetic"}, "notes_on_the_results": {"notes": ["The anisotropy is not settled, since the spins' response to spin–orbit coupling comes out unstable. An unstable response may be the method's fault, or the calculated collinear order may be no minimum."]}, "run_times": {"this_calculation": ["r²SCAN single point with force-theorem magnetic anisotropy, stopped by an error, 3 runs (20 atoms, 162 k-points, spin-polarised): 1.8 to 4.1 min each on 16 vCPUs (Intel Xeon), summing to 7.9 min."]}}